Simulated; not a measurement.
{"formula": "CrGeSe3", "space_group": "R-3", "property": "lattice thermal conductivity", "of": {"temperature_K": 600}, "method": {"name": "the phonons' Boltzmann equation with three-phonon, four-phonon and isotope scattering but none by spins, and wave-like tunnelling between branches, on forces from r²SCAN+rVV10", "program": "The DFT code, phono3py 4.13 and FourPhonon 1.3, with our own scripts for the force constants", "known_error": "In our test of r²SCAN+rVV10 near 300 K on 14 crystals of layers or chains, and none of molecules, it was typically a factor of 1.4 from the measured value, and mostly too high. None of those was a metal or a magnet, or held hydrogen."}, "notes": ["The crystal is taken as perfectly ordered, and any mixing of its elements on one kind of site, as in a solid solution, would usually lower the conductivity, and greatly if their masses differ widely.", "The conductivity is a mean over directions, for the perfect lattice as it is at 0 K, whether or not that survives to this temperature.", "The force constants were fitted to the forces in 142 randomly displaced supercells, with Born charges found by perturbation theory with PBEsol+U, on the crystal as relaxed in that, with a U of 2.8 eV on Cr.", "Across weak bonds the value is the least sure: in three layered crystals, other random supercells moved it by 11 to 24%, and the ratio of the best direction to the worst by up to 37%.", "The forces are those of the ferromagnetic state that was calculated, at 0 K. Heat that the spins carry is left out, and so is their scattering of phonons. That scattering would lower the lattice's part, above all where the spins are disordered. In our test at 300 K, MnF₂, MnO and MnTe, and NiO and Fe₂O₃ with a U, came out at 0.7 to 1.4 times their measured conductivities, but Cr₂O₃ at 3.4 times.", "The strongest bonds set the cubic forces' share, which says little of a loosely held atom.", "The carriers' medians are weighted by the heat that each mode carries, and that of the free path needn't be the product of the other two. These medians follow whichever modes still carry the heat, so more scattering can raise them.", "The carriers' speed along a direction is only its part that way, and the figures that name no direction are of the mean.", "Branches are counted from the lowest at each wavevector.", "The phonons' mesh has 1,089 wavevectors, and a listed mode's share of the heat is that of all its equivalent wavevectors together. The modes nearest Γ also stand for the longer waves that the mesh misses, so their shares, and those of the lowest frequencies, depend on the mesh.", "Tunnelling between branches is in the conductivity, and is left out of the shares of the heat and of the medians.", "The heat capacity and the diffusivity too are the vibrations' alone.", "Wavevectors q are in the reciprocal axes of the conventional cell.", "The remaining notes are on the crystal's structure and ground state.", "Without a U, the gap in r²SCAN+rVV10 of a compound with moments on an open d shell can be several times too narrow.", "r²SCAN+rVV10 can choose the wrong magnetic order, or give one to a crystal that really has none."], "structure": {"cell": {"a": 6.327, "c": 19.471}, "sites": [["Cr", "6c", 0, 0, 0.1661], ["Ge", "6c", 0, 0, 0.4401], ["Se", "18f", 0.0022, 0.3693, 0.4169]], "relaxed_in": "r²SCAN+rVV10", "starting_structure": "a guess, made by putting other elements into another crystal's structure, and relaxing or resizing it with learned potentials"}, "values": {"conductivity_W_per_m_K": 6.5, "conductivity_by_axis_W_per_m_K": {"a": 9.2, "b": 9.2, "c": 1.0}, "isotopically_pure_conductivity_W_per_m_K": 6.6, "conductivity_in_100_nm_grains_W_per_m_K": 3.8, "conductivity_by_axis_within_one_100_nm_grain_W_per_m_K": {"a": 5.4, "b": 5.4, "c": 0.57}, "frequency_below_which_heat_is_carried_in_100_nm_grains_cm-1": {"50%": 54, "90%": 93}, "percent_of_heat_by_the_lowest_three_branches_in_100_nm_grains": 85, "lattice_thermal_diffusivity_mm2_per_s": 3.6, "isochoric_heat_capacity_MJ_per_m3_K": 1.81, "heat_carriers": {"median_free_path_nm": 62, "median_speed_km_per_s": 2.6, "median_lifetime_ps": 19, "percent_of_heat_capacity_that_carries_half_the_heat": 1.3}, "heat_carriers_along_the_best_direction": {"median_speed_km_per_s": 2.3, "median_lifetime_ps": 18, "percent_of_heat_capacity_that_carries_half_the_heat": 0.8}, "heat_carriers_along_the_worst_direction": {"median_speed_km_per_s": 1.4, "median_lifetime_ps": 37, "percent_of_heat_capacity_that_carries_half_the_heat": 0.11}, "frequency_below_which_heat_is_carried_cm-1": {"50%": 47, "90%": 80}, "percent_of_heat_by_frequency_cm-1": {"0 to 20": 11, "20 to 40": 29, "40 to 60": 30, "60 to 80": 19, "80 to 100": 4, "100 to 120": 4, "over 120": 1}, "percent_of_heat_by_branch": {"1": 21, "2": 33, "3": 36, "4": 3, "5": 1, "6": 3, "7 to 30": 3}, "modes_that_carry_the_most_heat": [{"branch": 3, "at": "q = (1/11, 0, 0)", "equivalent_wavevectors": 6, "frequency_cm-1": 27, "speed_km_per_s": 4.8, "lifetime_ps": 66, "percent_of_heat": 4.5}, {"branch": 2, "at": "q = (1/11, 0, 0)", "equivalent_wavevectors": 6, "frequency_cm-1": 17, "speed_km_per_s": 3.0, "lifetime_ps": 120, "percent_of_heat": 3.2}, {"branch": 3, "at": "q = (1/11, 0, 1/3)", "equivalent_wavevectors": 6, "frequency_cm-1": 29, "speed_km_per_s": 4.5, "lifetime_ps": 56, "percent_of_heat": 3.1}, {"branch": 3, "at": "q = (0, 1/11, 1/3)", "equivalent_wavevectors": 6, "frequency_cm-1": 29, "speed_km_per_s": 4.5, "lifetime_ps": 56, "percent_of_heat": 3.1}, {"branch": 2, "at": "q = (0, 1/11, 1/3)", "equivalent_wavevectors": 6, "frequency_cm-1": 18, "speed_km_per_s": 2.9, "lifetime_ps": 85, "percent_of_heat": 2.0}, {"branch": 2, "at": "q = (1/11, 0, 1/3)", "equivalent_wavevectors": 6, "frequency_cm-1": 18, "speed_km_per_s": 2.9, "lifetime_ps": 79, "percent_of_heat": 1.8}, {"branch": 3, "at": "q = (2/11, −1/11, 1/3)", "equivalent_wavevectors": 6, "frequency_cm-1": 46, "speed_km_per_s": 4.5, "lifetime_ps": 32, "percent_of_heat": 1.4}, {"branch": 3, "at": "q = (1/11, 1/11, 0)", "equivalent_wavevectors": 6, "frequency_cm-1": 46, "speed_km_per_s": 4.6, "lifetime_ps": 27, "percent_of_heat": 1.3}], "heat_capacity_weighted_anharmonic_linewidth_percent_of_frequency": 1.8, "cubic_forces_at_classical_thermal_displacements_percent_of_harmonic": 23, "four_phonon_percent_of_heat_carrying_phonons_scattering": 7, "tunnelling_percent_of_conductivity": 2}, "ground_state": {"method": "r²SCAN+rVV10", "program": "dft", "energy_above_hull_meV_per_atom": 0, "magnetic_order": "ferromagnetic"}, "notes_on_the_results": {"notes": ["The conductivity would be 9% higher without four-phonon scattering, and 7% lower in the relaxation-time approximation.", "Our own correction for the longest sound waves, which phono3py's mesh samples poorly, gives 9% of the conductivity.", "The grains' walls are taken to scatter every phonon. The conductivity in grains includes 0.13 W/(m K) of tunnelling, which was calculated again with the walls' scattering added to the modes' widths. The values by axis within one grain include tunnelling.", "By the fitted force constants, the lowest optical mode at Γ is 90 cm⁻¹, moving the atoms mostly along c, with 64% of its kinetic energy on Ge and 26% on Se; and the lowest mode of the waves that double the cell, at q = (0, 0, 3/2), is 22 cm⁻¹, moving the atoms mostly perpendicular to c, with 65% of its kinetic energy on Se, 20% on Ge and 15% on Cr. Under 40 cm⁻¹ the fit can be off by tens of cm⁻¹, and can hide a weak instability. A mode can be low because its atoms are heavy, so these shares needn't show which atom is held most loosely.", "A separate calculation of its harmonic spectrum, by frozen waves, found no imaginary mode at its own wavevectors."]}, "run_times": {"this_property": ["Drawing of randomly displaced supercells: 2 s on 4 vCPUs (AMD EPYC).", "r²SCAN+rVV10 single point, 146 runs (spin-polarised): from 10 s (30 atoms, 12 k-points) to 74 s (50 atoms, 18 k-points) on 16 vCPUs (AMD EPYC), summing to 67 min.", "PBEsol+U single point, 2 runs (10 atoms, spin-polarised): 9 s (50 k-points) and 22 s (200 k-points) on 4 vCPUs (AMD EPYC).", "PBEsol+U relaxation, 2 runs (10 atoms, spin-polarised): 9 s (196 k-points, 2 steps) and 14 s (98 k-points, 8 steps) on 16 vCPUs (AMD EPYC).", "PBEsol+U single point with band energies (10 atoms, 196 k-points, bands at 114 k-points, spin-polarised): 17 s on 16 vCPUs (AMD EPYC).", "PBEsol+U single point with band energies, 2 runs (10 atoms, 196 k-points, spin-polarised): 26 s (bands at 30 k-points) and 28 s (bands at 33 k-points) on 4 vCPUs (AMD EPYC).", "PBEsol+U DFPT permittivity and Born charges with their ground state (10 atoms, 100 k-points, further k-points of its own for the field's response, spin-polarised): 97 s on 16 vCPUs (AMD EPYC).", "phono3py and FourPhonon, phonon Boltzmann transport with three-phonon scattering and randomly sampled four-phonon processes, after a fit of force constants to given forces (10 atoms, 1,089 three-phonon q-points): 3.6 min on 16 vCPUs (AMD EPYC).", "Together these used 20 vCPU-hours."]}}